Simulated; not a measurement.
{"formula": "BeO", "space_group": "P6_3mc", "property": "the band gap in LAK, TASK, mTASK or HLE17, semilocal stand-ins for a hybrid", "method": {"name": "a meta-GGA made for gaps, starting from the crystal as relaxed in r²SCAN", "program": "VASP 6.6.1", "settings": {"functional": "TASK"}, "run_in": "TASK", "in_general": "Each meta-GGA is self-consistent on the ground state's structure and magnetic order, without spin–orbit coupling. In our tests against measured gaps, mean errors for s–p semiconductors and wide-gap insulators were: TASK +0.1 and −0.5 eV, mTASK +0.4 and +0.5, LAK −0.2 and −2.4, HLE17 −0.3 and −1.7, and r²SCAN −0.6 and −2.5. All were low for oxides with empty d shells, and TASK averaged −0.7 in oxides and fluorides. VASP gives the levels, and our own scripts find the band edges. Any check in GPAW calls Libxc through a wrapper of our own for LAK and HLE17, and makes some of its PAW files afresh."}, "values": {"band_gap_in_TASK_in_eV": 9.92, "excess_of_the_least_direct_gap_over_the_band_gap_in_TASK_in_eV": 0}, "structure": {"cell": {"a": 2.69, "c": 4.37}, "sites": [["Be", "2b", "1/3", "2/3", 0], ["O", "2b", "1/3", "2/3", 0.3777]], "relaxed_in": "r²SCAN", "starting_structure": "a measured one from the Crystallography Open Database"}, "notes_on_the_results": {"notes": ["Band gap in TASK, by VASP, on the structure that r²SCAN gave: 9.92 eV, direct, at Γ.", "Band gap in r²SCAN itself, by our DFT code in the ground state: 8.55 eV, direct, at Γ."]}, "run_times": {"this_calculation": ["VASP, TASK ground state and band-edge search (4 atoms, 486 k-points): 18 s on 16 vCPUs (AMD EPYC)."]}}